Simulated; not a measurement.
{"formula": "Hf2TiC2", "space_group": "Pmmn", "property": "orbital make-up of the electronic states", "method": {"name": "r²SCAN, with Löwdin's projections of the states", "program": "our DFT code", "known_error": "In our tests on 61 crystals, our DFT code and VASP agreed within 0.05 eV on a centre and 1 point on a share nine times in ten, but another choice of orbitals often changes a share by 10 to 60% of itself, and typically moves a centre by 0.1 eV, or by 0.3 for an early metal's d and 0.7 for a metal's p."}, "notes": ["Our DFT code projects the states on free atoms' orbitals, made orthogonal by Löwdin's method, and our own script averages over energy, so counts and shares are approximate.", "A shell's centre is the mean energy of the middle 80% of its filled states, over all its element's atoms, and its marks are the means around their 10% and 90% points. Its count includes its share of the bonds, so a formally empty shell has one too.", "Energies are from the Fermi level, and states are counted down to −17 eV. A shell may have gaps between its marks, so its centre is a mean and needn't be a level. Weight in a distant band can pull a mark far out, and the centre too.", "Densities of states are of both spins, and are converged to about 5%, except beside narrow peaks and in dips. Those at the Fermi level are averaged over about 0.1 eV, so beside a steep edge they take in its tail.", "The rest of the states lies in shells that aren't named, such as most elements' outer s, or in no orbital, as between the atoms. Most metals' empty p shells aren't projected on, so their neighbours' counts and shares take in part of that weight.", "These states are calculated without spin–orbit coupling, which would split Hf 5d."], "caution": "The crystal's structure or ground state is in some doubt; see the notes after the results.", "structure": {"origin_choice": 2, "cell": {"a": 3.222, "b": 4.605, "c": 9.459}, "sites": [["Hf", "2a", 0.25, 0.25, 0.0855], ["Hf", "2a", 0.25, 0.25, 0.75], ["Ti", "2a", 0.25, 0.25, 0.4131], ["C", "2b", 0.25, 0.75, 0.0887], ["C", "2b", 0.25, 0.75, 0.7295]], "relaxed_in": "r²SCAN", "starting_structure": "a calculated one from the Alexandria database"}, "values": {"filled_shells": {"Hf 5d": {"electrons_per_atom": 2.9, "centre_eV": null, "lower_mark_eV": null, "upper_mark_eV": -0.8}, "Ti 3d": {"electrons_per_atom": 2.7, "centre_eV": -1.73, "lower_mark_eV": -4.8, "upper_mark_eV": -0.3}, "C 2p": {"electrons_per_atom": 3.4, "centre_eV": -3.39, "lower_mark_eV": -5.2, "upper_mark_eV": -2.0}}, "states_at_the_fermi_level_per_eV_per_atom": 0.39, "mean_states_per_eV_per_atom_in_ranges_from_the_fermi_level": {"−1.5 to 0 eV": 0.48, "−0.3 to 0 eV": 0.39, "0 to 0.3 eV": 0.42, "0 to 1.5 eV": 0.54}, "shares_at_the_fermi_level_percent": {"Ti 3d": 56, "Hf 5d": 31, "C 2p": 7, "the rest": 5}, "states_at_the_fermi_level_per_eV_per_atom_of_its_element": {"Hf 5d": 0.3, "Ti 3d": 1.09, "C 2p": 0.068}}, "ground_state": {"method": "r²SCAN", "program": "our DFT code", "energy_above_hull_meV_per_atom": 93, "magnetic_order": "antiferromagnetic", "kind_of_order_is_decided_in_this_method": false}, "notes_on_the_results": {"notes": ["Part of Hf 5d lies far down, among the s bands, which pull its lower mark down to −9.7 eV, and can pull its centre too, which comes out at −3.53 eV, so neither is given as a value.", "Within 1.5 eV of the Fermi level the density of states, per eV and atom and averaged over about 0.1 eV, is highest (0.74) at +0.45 eV. Within 1.5 eV of the Fermi level it is lowest (0.28) at −0.60 eV.", "The remaining notes are on the crystal's structure and ground state.", "The magnetic order is undecided, since the lowest states are too close to rank with confidence. DFT often gives a metal weak moments that the real one lacks, so this one's may not be real."]}, "run_times": {"this_property": ["Our DFT code, r²SCAN single point with density of states (20 atoms, 264 k-points, 1,120-point k-mesh for the density of states, spin-polarised): 2.1 min on 16 vCPUs (AMD EPYC)."]}}